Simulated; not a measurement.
{"formula": "CsZn4SbO7", "space_group": "P6_3mc", "property": "spin–orbit splittings at the band edges", "method": {"name": "r²SCAN with spin–orbit coupling", "program": "dft", "known_error": "In our tests on 11 semiconductors with no atom heavier than tellurium, r²SCAN's split-off energies were typically 5% under the measured ones (in Carrier and Wei, arXiv:cond-mat/0403409), while its gaps are usually too narrow, and its spin splittings have had only one test against measurement (Sakano et al., arXiv:1205.3005)."}, "notes": ["The bands, and so the gap, were made self-consistent with spin–orbit coupling, with no atom moved.", "Coordinates of k are in the reciprocal axes of the conventional cell.", "The remaining notes are on the crystal's structure and ground state.", "The gap of an oxide of Zn, Cd, In or tetravalent Sn in r²SCAN is often half the real one."], "structure": {"cell": {"a": 6.185, "c": 10.048}, "sites": [["Cs", "2b", "1/3", "2/3", 0], ["Zn", "2a", 0, 0, 0.0695], ["Zn", "6c", 0.1732, 0.8268, 0.3152], ["Sb", "2b", "1/3", "2/3", 0.6271], ["O", "2a", 0, 0, 0.2642], ["O", "6c", 0.1787, 0.8213, 0.5111], ["O", "6c", 0.4882, 0.5118, 0.7416]], "relaxed_in": "r²SCAN", "starting_structure": "a guess, made by putting other elements into another crystal's structure, and relaxing or resizing it with learned potentials"}, "values": {"r²SCAN_gap_without_the_coupling_eV": 1.58, "r²SCAN_gap_with_the_coupling_eV": 1.58, "valence_top_at": "near k = (0.12, 0, 0)", "conduction_bottom_at": "Γ", "valence_spin_splitting_meV": 8, "conduction_spin_splitting_meV": 0, "conduction_spin_splitting_coefficient_α_eV_Å": "under 0.05"}, "ground_state": {"method": "r²SCAN", "program": "dft", "energy_above_hull_meV_per_atom": 0, "magnetic_order": "none"}, "notes_on_the_results": {"notes": ["Without the coupling, neither edge is a threefold level that lies clear of the other bands, so no split-off energy is given.", "Spins at the valence edge: the band's two branches lie 8.4 meV apart. The edge lies 0.147 Å⁻¹ from Γ, where time reversal makes them meet, and 23 meV higher than the band there. That is more than the splitting, so the edge has been moved by something else, and no linear coefficient describes it.", "Spins at the conduction edge: the band's two branches lie within 1 meV of each other. Near Γ they have no splitting that is linear in k, or one with a coefficient under 0.05 eV Å. The fit gives about 0.006, which is too small to be resolved here."]}, "run_times": {"this_property": ["r²SCAN+SOC single point with band energies (26 atoms, 48 k-points, with a search for the band edges over many further k-points): 68 s on 16 vCPUs (Intel Xeon)."]}}